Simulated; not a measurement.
{"title": "Dissociative adsorption, on bare α-Al₂O₃(0001): Ti(OiPr)₄ dissociates at its bond to OiPr", "sort": "dissociative adsorption", "process": "Steps of this sort occur in chemical vapour and atomic layer deposition. These molecules and this surface are one of many combinations that were calculated for comparison, and need not be a working process.", "equation": "Ti(OiPr)₄ → Ti(OiPr)₃* + OiPr*", "notation": "A star marks what is bound to the surface. OiPr is isopropoxo.", "surface": "bare α-Al₂O₃(0001)", "molecules": ["Ti(OiPr)₄, tetraisopropoxotitanium (TTIP)"], "series": [{"series": "on several surfaces: Ti(OiPr)₄ dissociates at its bond to OiPr", "what_changes": "the surface", "here": "bare α-Al₂O₃(0001)"}, {"series": "on bare α-Al₂O₃(0001): TiL₄ dissociates at its bond to L", "what_changes": "the ligand L", "here": "OiPr"}], "method": {"slab": "The slab was cut from the bulk crystal, with 4 Al–O₃–Al layers, of which the lowest is held. Its back is bare and relaxed. The cell has r²SCAN+rVV10's own lattice constants. For this record DFT relaxed all but the 35 held atoms of the slab's 140 (Al₅₆O₈₄), in a periodic cell of 12.58 by 12.58 Å at 120° (1.37 nm²) that is 27.5 Å high. Any DFT that went into making the slab beforehand, as for its lattice constants, was done in our DFT code, another plane-wave PAW code.", "dft": "Plane-wave PAW DFT in VASP 6.6.1, with a cutoff of 500 eV, the Γ point alone, Gaussian smearing of 0.01 eV and a dipole correction. Each gas is one molecule in a box, at the same cutoff. The PAW datasets are VASP's Al, C_GW_new, H_GW, O_GW_new and Ti_sv_GW, whose projectors are applied in real space on slabs. Structures were converged on r²SCAN+rVV10's own forces, to 0.03 eV/Å unless a doubt says otherwise, by our optimiser, in which a learned potential only chooses the next point. Each energy is then a single point from a fresh start, with its total moment held at a whole number. Where a closed shell on a slab had orbitals that polarise easily, or a narrow gap, a start with opposed moments was tried too, and a triplet if that won, if the gap was narrow or, in r²SCAN+rVV10, if one atom had filled and empty levels close together. A molecule with a small gap was tried at other total moments. Other methods began from r²SCAN+rVV10's moments, and on a slab kept an open shell's total. The lowest state is given, and that search can miss a lower one. The values in HSE06-D3(BJ), rev-vdW-DF2 and RPBE are such single points on r²SCAN+rVV10's structures, and not those methods' own minima or saddles. RPBE has no dispersion term, so can put a state that dispersion binds, as it does a large adsorbed molecule, far too high. Short launches in RPBE start each run, seed its spins, and print the charges of r²SCAN+rVV10's orbitals, which they then hold still. Their energies and forces, of which VASP can warn, aren't used.", "search": "Paths were searched with the potential PET-MAD (PET-MAD-S 1.6, learned from r²SCAN without spin), with D3(BJ) added. From 6 choices of reacting atoms it relaxed 224 poses with the bonds half made, tried to climb from 44 of them to saddles, and drove the bonds from 20 other starts, and found 13 paths, repeats included. The choices were of these sorts: with the molecule's Ti brought to an O atom bonded to three Al, and its O to an Al atom bonded to three O, across the bond between those; with the molecule's Ti brought to an O atom bonded to three Al, and its O to an Al atom bonded to three O. A second learned potential made 184 further searches for saddles and relaxed 200 poses of the adsorbed gas. One of the lowest paths was then tried in DFT. A lower path, or another reaction altogether, may exist. Any barrier between the gas and the path's start wasn't searched for in DFT."}, "known_errors": ["This sort of step missed our check against measurements. Against 2 measured activation energies of water's and methanol's sticking on Si(001), with zero-point terms added, r²SCAN+rVV10 was off by 0.45 eV on average (123% of their mean size), and too low in each. On the same structures the error was 0.27 eV (74%) in HSE06-D3(BJ), 0.33 eV (92%) in rev-vdW-DF2, 0.15 eV (40%) in RPBE. An apparent activation energy of sticking is only a rough measure of the saddle's energy from the gas. No precursor was checked. These checks, and any counts of repeated searches, are from calculations in our DFT code, another code. On our DFT code's structures for 81 cases, VASP's barriers and energies differed from that code's by a mean 0.016 eV in r²SCAN+rVV10 (1.4% of their mean size), by 0.009 eV or less in HSE06-D3(BJ) and RPBE (under 1%), and by 0.031 eV in rev-vdW-DF2 (3%). In the 38 quickest of 64 cases that were repeated whole, r²SCAN+rVV10's values differed by a median 0.013 eV (1%). But three of those searches ended with another path or site, and had values up to fourfold, or 1.5 eV, apart.", "In 97 random steps of this kind, searched with one potential, a second search with twice the tries found a path more than 0.1 eV lower, or one with no barrier, in 16, where barriers averaged 0.9 eV. Three slower ones hadn't ended, and neither search can find a mechanism that wasn't among its routes.", "In our DFT code, a finer k-mesh moved barriers and reaction energies by under 0.01 eV on average (under 1%), and by 0.17 eV at most.", "Energies are electronic ones, extrapolated to no smearing, with no zero-point, thermal or entropy terms and no spin–orbit coupling. They hold for this slab and coverage, and the slab's size wasn't varied for this case."], "reacting_bonds": {"site_and_mechanism": "with the molecule's Ti brought to an O atom bonded to three Al, and its O to an Al atom bonded to three O", "bonds_to_form": ["Ti141–O125", "O156–Al134"], "bonds_to_break": ["Ti141–O156"]}, "outcome": "No barrier was found along this path. DFT followed it downhill to the reacted state. It starts 0.70 eV below the reactants apart, with the gas's nearest atom 3.0 Å from one of the surface's. That took a rough scan of the bonds' lengths out of a shallow minimum, which rose by no more than 0.02 eV. The gas can also stay whole, as the adsorbed complex, and the barrier from that is unknown.", "values": [{"quantity": "barrier from the path's start to its end", "definition": "No saddle was found, in r²SCAN+rVV10. The other methods didn't test that.", "eV": {"r²SCAN+rVV10": 0.0}}, {"quantity": "adsorption energy", "definition": "The energy of the adsorbed complex less that of the reactants apart. It's negative where the gas binds, before it reacts. Only places near the reacting sites were searched.", "eV": {"r²SCAN+rVV10": -5.62, "HSE06-D3(BJ)": -5.64, "rev-vdW-DF2": -5.08, "RPBE": -1.93}, "agreement": "The slab's 3 methods with dispersion agree on the sign, and span 0.56 eV, or 10% of r²SCAN+rVV10's value. RPBE, without dispersion, has the same sign as r²SCAN+rVV10."}, {"quantity": "reaction energy", "definition": "The energy of the path's end less that of the reactants apart. It's negative where the step releases energy. The product is the minimum in which this path ends, and may not be the lowest.", "eV": {"r²SCAN+rVV10": -5.8, "HSE06-D3(BJ)": -5.95, "rev-vdW-DF2": -5.31, "RPBE": -2.33}, "agreement": "The slab's 3 methods with dispersion agree on the sign, and span 0.64 eV, or 11% of r²SCAN+rVV10's value. RPBE, without dispersion, has the same sign as r²SCAN+rVV10."}, {"quantity": "reaction energy to the lowest product found", "definition": "The same equation's energy, to the lowest product of a separate search over sites and conformers, which a learned potential proposed and DFT relaxed. No path to that product was calculated. This case's series take this value. Its route or site, before it relaxed: with the molecule's Ti brought to an O atom bonded to three Al, and its O to an Al atom bonded to three O. In it O125 is bonded to Al138, Al111, Al104 and Ti141; Al134 is bonded to O113, O145, O121 and O132; Ti141 is bonded to O167, O132, O178, O118, O156 and O125; O145 is bonded to C143 and Al134.", "eV": {"r²SCAN+rVV10": -5.91, "HSE06-D3(BJ)": -6.06, "rev-vdW-DF2": -5.42, "RPBE": -2.45}, "agreement": "The slab's 3 methods with dispersion agree on the sign, and span 0.64 eV, or 11% of r²SCAN+rVV10's value. RPBE, without dispersion, has the same sign as r²SCAN+rVV10."}], "notes": ["HSE06-D3(BJ)'s exact exchange is on VASP's coarser grid (PRECFOCK = Fast). "], "states": {"about": "All of these are r²SCAN+rVV10's, unless a key names another method. An atom's number is its place in the cell, and a bonded neighbour is any atom within about 1.3 times the sum of the covalent radii, which at a saddle can be a mere contact. Energies count from the surface before the step, with any arriving gas far away. Stiff vibrations are the harmonic ones above 1300 cm⁻¹, of the atoms around the reacting bonds alone. A slab's gap and edges are those of the whole thin slab at its k-points, surface states and underside included, so they aren't the material's own. Where a molecule has no bound empty level, its LUMO is a state of its box. The dipole is the whole cell's, and is positive where its positive end is on top. Bader's charges are from VASP's smooth valence density, in basins that critic2 found, and in tests lay up to 0.23 e from those of our DFT code (about 6% of Si's, and 10% of H's). ", "in_order": [{"state": "the surface before the step", "is": "a minimum", "bonded_neighbours_Å": {"O125": "Al138 1.69, Al111 1.80, Al104 1.89", "Al134": "O113 1.69, O121 1.69, O132 1.69, Al71 3.17"}, "bader_charges_e": {"O125": -1.64, "Al134": 2.45}, "gap_eV": {"r²SCAN+rVV10": 5.36, "HSE06-D3(BJ)": 6.16}, "band_edges_from_the_vacuum_eV": {"r²SCAN+rVV10": {"highest_filled": -6.7, "lowest_empty": -1.34}, "HSE06-D3(BJ)": {"highest_filled": -7.43, "lowest_empty": -1.27}}, "dipole_e_Å": -0.02}, {"state": "the arriving gas", "is": "a molecule of TiC₁₂H₂₈O₄", "lengths_Å": {"Ti141–O156": 1.8}, "stiff_vibrations_per_cm": [1301, 1337, 2972], "bonded_neighbours_Å": {"Ti141": "O145 1.79, O156 1.80, O167 1.81, O178 1.81", "O156": "C154 1.41, Ti141 1.80"}, "bader_charges_e": {"Ti141": 2.23, "O156": -1.16}, "homo_lumo_gap_eV": {"r²SCAN+rVV10": 4.68, "HSE06-D3(BJ)": 5.95}}, {"state": "the adsorbed complex", "is": "a minimum off the path, the lowest that was found with the gas whole, which may lie at another site", "energy_eV": -5.62, "lengths_Å": {"Ti141–O156": 2.09, "O178–Al135": 1.79, "O156–Al138": 1.81}, "stiff_vibrations_per_cm": [1334, 1418, 3021], "bonded_neighbours_Å": {"Al135": "O133 1.71, O114 1.72, O122 1.77, O178 1.79", "Al138": "O125 1.71, O117 1.72, O129 1.78, O156 1.81", "Ti141": "O145 1.81, O167 2.01, O178 2.07, O156 2.09, O129 2.17, O115 2.30, O122 2.30", "O156": "C154 1.47, Al138 1.81, Ti141 2.09", "O178": "C176 1.44, Al135 1.79, Ti141 2.07"}, "bader_charges_e": {"Al135": 2.47, "Al138": 2.47, "Ti141": 2.32, "O156": -1.29, "O178": -1.3, "sum over the atoms from the gas": -0.23}, "gap_eV": {"r²SCAN+rVV10": 2.79, "HSE06-D3(BJ)": 4.05}, "dipole_e_Å": 0.72, "other_bonds_since_the_reactants": "O115–Ti141, O122–Ti141, O129–Ti141, Al135–O178, Al136–O167 and Al138–O156 formed"}, {"state": "the path's start", "is": "no minimum, but the point from which DFT's free relaxation began, as the potential's search placed it", "energy_eV": -0.7, "lengths_Å": {"Ti141–O125": 4.71, "O156–Al134": 3.81, "Ti141–O156": 1.81}}, {"state": "the path's end", "is": "a minimum", "energy_eV": -5.8, "lengths_Å": {"Ti141–O125": 2.1, "O156–Al134": 1.73, "Ti141–O156": 3.62}, "stiff_vibrations_per_cm": [1313, 1362, 2970], "bonded_neighbours_Å": {"O125": "Al138 1.79, Al111 1.86, Al104 1.94, Ti141 2.10", "Al134": "O113 1.72, O156 1.73, O121 1.75, O132 1.87", "Ti141": "O178 1.75, O132 1.95, O167 2.01, O118 2.04, O145 2.07, O125 2.10", "O156": "C154 1.41, Al134 1.73"}, "bader_charges_e": {"O125": -1.59, "Al134": 2.48, "Ti141": 2.3, "O156": -1.37, "sum over the atoms from the gas": -0.38}, "gap_eV": {"r²SCAN+rVV10": 2.29, "HSE06-D3(BJ)": 3.73}, "dipole_e_Å": 0.44, "other_bonds_since_the_reactants": "O118–Ti141, O132–Ti141, Al138–O167 and Al139–O145 formed, and Al104–O132 parted"}]}, "structures": {"about": "Positions in Å of the reacting groups and the atoms that hold them, with the vacuum along +z. The slab is periodic in its plane, so two bonded atoms may be printed a cell apart. The minima and saddles are r²SCAN+rVV10's.", "the path's start": "Al104 10.78 2.08 11.47; Al111 8.09 1.56 11.76; O113 15.04 2.01 12.63; O118 10.56 3.56 12.62; O121 13.20 4.26 12.62; O125 9.60 1.14 12.62; O132 12.17 1.53 12.62; Al134 13.46 2.60 12.81; Al138 9.89 -0.50 12.86; Al139 8.98 4.15 12.77; Ti141 10.63 1.89 17.15; C142 10.96 5.57 16.51; C143 10.03 4.90 17.51; C144 8.66 5.55 17.57; O145 9.88 3.53 17.18; H146 11.92 5.06 16.48; H147 10.53 5.55 15.50; H148 11.13 6.62 16.79; H149 10.50 4.96 18.51; H150 8.18 5.51 16.58; H151 8.02 5.02 18.28; H152 8.74 6.59 17.87; C153 14.26 1.82 17.70; C154 13.54 1.32 16.46; C155 13.39 -0.19 16.44; O156 12.26 1.93 16.37; H157 14.33 2.91 17.69; H158 13.70 1.52 18.60; H159 15.27 1.41 17.76; H160 14.11 1.63 15.57; H161 12.88 -0.51 15.53; H162 14.37 -0.67 16.49; H163 12.81 -0.52 17.31; C164 7.26 1.32 16.75; C165 8.25 0.19 16.49; C166 8.28 -0.81 17.64; O167 9.55 0.71 16.26; H168 6.25 0.93 16.90; H169 7.55 1.88 17.64; H170 7.25 2.02 15.91; H171 7.95 -0.33 15.56; H172 8.58 -0.30 18.56; H173 9.01 -1.60 17.43; H174 7.30 -1.26 17.79; C175 9.30 2.48 20.46; C176 10.54 1.61 20.26; C177 11.77 2.23 20.90; O178 10.77 1.40 18.88; H179 9.09 2.60 21.53; H180 8.43 2.03 19.98; H181 9.46 3.47 20.03; H182 10.36 0.63 20.72; H183 11.61 2.38 21.97; H184 12.64 1.59 20.77; H185 11.99 3.20 20.45", "the path's end": "Al104 10.72 2.11 11.21; Al111 8.07 1.56 11.69; O113 15.05 2.00 12.51; O118 10.52 3.48 12.63; O121 13.21 4.16 12.61; O125 9.67 1.18 12.56; O132 12.22 1.60 12.95; Al134 13.71 2.66 13.36; Al138 9.89 -0.50 13.11; Al139 8.90 4.12 13.11; Ti141 10.74 2.10 14.12; C142 7.68 4.56 16.10; C143 8.23 3.18 15.79; C144 7.13 2.18 15.50; O145 9.15 3.30 14.68; H146 8.48 5.28 16.29; H147 7.09 4.92 15.25; H148 7.03 4.52 16.97; H149 8.83 2.81 16.63; H150 6.45 2.59 14.74; H151 7.54 1.23 15.14; H152 6.56 2.00 16.41; C153 15.84 3.43 16.58; C154 15.54 2.47 15.44; C155 15.77 1.02 15.84; O156 14.20 2.64 15.02; H157 15.63 4.46 16.27; H158 15.23 3.20 17.45; H159 16.89 3.37 16.88; H160 16.23 2.71 14.61; H161 15.55 0.36 15.00; H162 16.81 0.85 16.16; H163 15.12 0.76 16.68; C164 10.02 -0.22 17.10; C165 10.77 -0.56 15.83; C166 12.27 -0.38 15.93; O167 10.23 0.26 14.75; H168 10.37 -0.85 17.92; H169 10.21 0.83 17.37; H170 8.95 -0.36 16.97; H171 10.55 -1.60 15.54; H172 12.53 0.64 16.22; H173 12.75 -0.59 14.97; H174 12.66 -1.07 16.68; C175 11.16 3.75 17.67; C176 12.07 3.74 16.45; C177 12.21 5.11 15.82; O178 11.60 2.82 15.46; H179 11.64 4.34 18.46; H180 11.00 2.74 18.05; H181 10.19 4.21 17.45; H182 13.06 3.37 16.72; H183 12.59 5.82 16.57; H184 12.91 5.07 14.99; H185 11.24 5.47 15.46"}, "run_times": ["search for the step's paths with the learned potential PET-MAD and D3(BJ) (185 atoms): 21,834 s on 16 vCPUs (AMD EPYC).", "first guesses at the step's saddles with the learned potential PET-MAD and D3(BJ) (185 atoms): 1,043 s on 16 vCPUs (AMD EPYC).", "searches for saddles and their ends with a learned potential, and not DFT, 3 runs (185 atoms): 30 to 548 s each on one shared H100.", "turning groups about their bonds, with no energies: 5 s on 4 vCPUs (AMD EPYC).", "relaxations with a learned potential, and not DFT, 2 runs (185 atoms): 54 to 74 s each on one shared H100.", "checks of the proposed structures with the learned potential PET-MAD and D3(BJ), 2 runs (185 atoms): 44 to 370 s each on 8 vCPUs (AMD EPYC, Intel Xeon).", "r²SCAN+rVV10 relaxation in VASP, with the learned potential PET-MAD choosing the steps, 9 runs (140 to 185 atoms): 383 to 1,507 s each on 32 vCPUs (AMD EPYC, Intel Xeon).", "r²SCAN+rVV10 single point in VASP, after a rough start in RPBE, 11 runs (140 to 185 atoms): 332 to 2,207 s each on 32 vCPUs (AMD EPYC, Intel Xeon).", "r²SCAN+rVV10 relaxation of a molecule in VASP, with the learned potential PET-MAD choosing the steps, 2 runs (45 atoms): 1,123 to 8,693 s each on 8 vCPUs (AMD EPYC).", "r²SCAN+rVV10 single point of a molecule in VASP, after a rough start in RPBE (45 atoms): 756 s on 8 vCPUs (Intel Xeon).", "r²SCAN+rVV10 search for saddles and their ends in VASP, with the learned potential PET-MAD choosing the steps (185 atoms): 7,557 s on 32 vCPUs (AMD EPYC).", "search for the lowest product with the learned potential PET-MAD and D3(BJ) (185 atoms): 1,261 s on 16 vCPUs (AMD EPYC).", "rev-vdW-DF2 single point in VASP, after a rough start in RPBE, 4 runs (140 to 185 atoms): 230 to 661 s each on 16 vCPUs (AMD EPYC, Intel Xeon).", "RPBE single point in VASP, after a rough start in RPBE, 4 runs (140 to 185 atoms): 179 to 482 s each on 16 vCPUs (Intel Xeon).", "HSE06-D3(BJ) single point in VASP, after a rough start in RPBE, 4 runs (140 to 185 atoms): 664 to 2,545 s each on 32 vCPUs (AMD EPYC, Intel Xeon).", "rev-vdW-DF2 single point of a molecule in VASP, after a rough start in RPBE (45 atoms): 410 s on 8 vCPUs (Intel Xeon).", "RPBE single point of a molecule in VASP, after a rough start in RPBE (45 atoms): 254 s on 8 vCPUs (AMD EPYC).", "HSE06-D3(BJ) single point of a molecule in VASP, after a rough start in RPBE (45 atoms): 350 s on 8 vCPUs (AMD EPYC).", "r²SCAN+rVV10 force constants by finite differences in VASP, 3 runs (140 to 185 atoms): 5,363 to 14,574 s each on 32 vCPUs (AMD EPYC, Intel Xeon).", "r²SCAN+rVV10 force constants by finite differences in VASP (45 atoms): 22,636 s on 8 vCPUs (AMD EPYC)."]}